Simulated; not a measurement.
{"step": "SiI2OC(CH3)(CHC(CH3)(O))* → SiIOC(CH3)(CHC(CH3)(O))* + I*", "face": "PtSi(011)", "about": "Part of a network of reactions for the thermal atomic layer deposition of PtSi on itself. The slab was cut from the crystal at rev-vdW-DF2's lattice (a = 5.657, b = 3.626, c = 5.967 Å), and is 8.2 Å thick, with its lowest 50% of atoms held and Si outermost. In rev-vdW-DF2 it had the lowest surface energy of 37 endings of 9 low-index faces that aren't polar, each in its smallest cell, at chemical potentials midway between those of the film's equilibria with its two neighbouring solids. In rev-vdW-DF2's tests of this slab with Cl, CO and an adatom, a finer k-mesh than the energies' moved an energy of adsorption by up to 0.02 eV (1.4%), and more held layers by 0.11 eV (9.7%), where the percentages are of those energies' mean size.", "method": "Plane-wave PAW DFT in our DFT code. rev-vdW-DF2 made the structures and vibrations, from starts that learned potentials proposed, and r²SCAN+rVV10, optB88-vdW and RPBE are single points on those structures. optB88-vdW is close kin to rev-vdW-DF2, so their agreement shows little, and RPBE has no dispersion, so it binds large fragments too weakly. A star marks what is adsorbed. Each fragment is alone in its cell on a clean face, where a film that grows is crowded and rough. Energies are electronic, with no zero-point energy unless they say so. The slab is Pt48Si48, with its lowest 48 atoms held, in a cell of 1.58 nm² by 25 Å, with a dipole correction. Its k-mesh is 2×2 shifted for structures and 2×2 shifted for energies, which are extrapolated from a Gaussian smearing of 0.2 eV. Each energy had a search for lower electronic states. rev-vdW-DF2's also tested for a magnet, and the other methods have spin only where it found one. Wavenumbers are with the slab held still, so by the reduced mass the stretch of a bond to one of its atoms is too low, by up to about half where that atom is much the lighter. Reactants and products are each at their lowest found, and apart, from runs that aren't among those timed here. Atoms count as bonded within 1.22 times the sum of their covalent radii plus 0.1 Å, and hollows of different stacking aren't told apart.", "search": "The learned potential PET-MAD began 18 scans and 40 guesses with the bonds half made, and refined the lowest, which it also tried at 24 other places. Another learned potential climbed from 32 copies of the lowest tops. DFT tried 3 of the lowest paths, and a lower one may exist. Moves between sites and conformers are taken to be faster than the step. One calculator jumped between all these structures, which is the likely cause of any warning on its trajectory's energy.", "known_errors": ["Against 15 barriers of small molecules on Ru, Rh, Ir and NiAl, derived from measurements (three are those of functionals that match molecular beams, one of them RPBE), the mean absolute error was 0.41 eV (46% of the mean size) in rev-vdW-DF2, 0.50 (55%) in r²SCAN+rVV10, 0.35 (39%) in optB88-vdW and 0.16 (18%) in RPBE. On average rev-vdW-DF2 put the 7 from the gas 0.56 eV (77%) too low, the 5 splittings on the surface 0.29 eV (31%) too low and the 3 recombinations 0.28 eV (22%) too high. In rev-vdW-DF2, 29 differences between them of over 0.2 eV (0.87 on average) were 58% off, and 86% had the right sign. So rev-vdW-DF2 missed our pass mark (0.2 eV and 25%, with differences under 50% off and 85% right in sign). RPBE met it. Trends between faces are barely tested. No measured case had a halogen, a precursor or a large ligand, or was on Mo or a silicide.", "A random 162 steps were searched again on PET-MAD alone, about three times as hard and from another seed. In rev-vdW-DF2 its top was over 0.1 eV lower (about 14% of a typical barrier) in 24, and that much higher in 11. Only 10 of the lower ones were converged saddles that lead to the products, and those were at most 0.5 eV lower.", "As a test of the program alone, VASP made r²SCAN+rVV10 single points on the same structures for 1099 steps of smaller fragments without spin. Its barriers differed from our DFT code's by a mean 0.004 eV (0.6% of their mean size), and by at most 0.03."], "outcome": "The top is a saddle that was converged on DFT's forces, with a negative curvature along its mode. DFT relaxations from its two sides gave the structures before and after it. Those could stop at 0.05 eV/Å, so either may be a shelf and no true minimum.", "top_above_the_reactants_eV": {"rev-vdW-DF2": 0.17, "r²SCAN+rVV10": 0.21, "optB88-vdW": 0.18, "RPBE": 0.21, "range": "0.04 eV, 21% of their mean size (0.04 eV without RPBE)"}, "reaction_energy_eV": {"rev-vdW-DF2": -0.39, "r²SCAN+rVV10": -0.55, "optB88-vdW": -0.39, "RPBE": -0.56, "range": "0.17 eV, 36% of their mean size (0.16 eV without RPBE)", "signs": "agree"}, "rates": {"about": "By transition-state theory, at kT/h over the highest in free energy of the top and the two sides, with no tunnelling, diffusion or count of equivalent paths. Where two fragments meet, a constant is per site, and is to be multiplied by both coverages. The adsorbate's atoms vibrate harmonically on a rigid slab, with imaginary modes and those under 50 cm⁻¹ raised to that, which understates the entropy of what is loosely bound.", "°C": [200, 300, 400], "forward": {"rev-vdW-DF2_zero_point_change_to_the_top_eV": -0.02, "rev-vdW-DF2_prefactor_over_the_top_at_300_°C_per_s": "4.7e+12", "log10_rate_constant_per_s": {"rev-vdW-DF2": [11.0, 11.3, 11.5], "r²SCAN+rVV10": [10.6, 11.0, 11.3], "optB88-vdW": [10.9, 11.2, 11.5], "RPBE": [10.6, 11.0, 11.3], "range": [0.4, 0.3, 0.2], "range_without_RPBE": [0.4, 0.3, 0.2]}}, "backward": {"rev-vdW-DF2_zero_point_change_to_the_top_eV": -0.02, "rev-vdW-DF2_prefactor_over_the_top_at_300_°C_per_s": "5.3e+12", "log10_rate_constant_per_s": {"rev-vdW-DF2": [7.0, 8.0, 8.7], "r²SCAN+rVV10": [4.8, 6.2, 7.2], "optB88-vdW": [6.9, 7.9, 8.6], "RPBE": [4.7, 6.1, 7.1], "range": [2.3, 1.9, 1.6], "range_without_RPBE": [2.2, 1.8, 1.5]}}}, "in_rev-vdW-DF2": {"apart": {"SiI2OC(CH3)(CHC(CH3)(O))*": "O to 1 Si; C to 1 Si; Si to 1 Pt; I to 1 Si", "SiIOC(CH3)(CHC(CH3)(O))*": "O to 1 Si; C to 1 Si; Si to 1 Pt and 1 Si", "I*": "I to 1 Si"}, "along_the_path": {"before": {"eV_against_the_top_on_the_structures_mesh": -0.06, "parting_Si15–I17_Å": 2.56, "bonded": "O to 1 Si; C to 1 Si; Si to 1 Pt; I to 1 Si"}, "top": {"eV_against_the_top_on_the_structures_mesh": 0.0, "parting_Si15–I17_Å": 3.01, "bonded": "O to 1 Si; C to 1 Si; Si to 1 Pt; I to 1 Si (×2)"}, "after": {"eV_against_the_top_on_the_structures_mesh": -0.65, "parting_Si15–I17_Å": 4.68, "bonded": "O to 1 Si; C to 1 Si; Si to 2 Pt; I to 1 Si (×2)"}}, "at_the_top": {"bonds_to_the_slab_Å": {"O6–Si(s)": [1.67], "C9–Si(s)": [1.98], "Si15–Pt(s)": [2.35], "I16–Si(s)": [2.9], "I17–Si(s)": [2.65]}, "own_bonds_Å": {"C1–C5": 1.49, "C5–O6": 1.38, "C5–C7": 1.35, "C7–C9": 1.5, "C9–C10": 1.52, "C9–O14": 1.47, "O14–Si15": 1.62, "Si15–I16": 2.6, "Si15–I17": 3.01}, "bader_charge_e": -1.23, "bader_charges_e": {"C1": 0.04, "C5": 0.5, "O6": -1.36, "C7": -0.03, "C9": -0.12, "C10": 0.03, "O14": -1.34, "Si15": 1.59, "I16": -0.32, "I17": -0.36}, "work_function_eV": {"clean": 5.07, "with_it": 4.51}, "d_band_centre_of_the_bonded_atoms_when_clean_eV": -3.52, "largest_move_of_a_slab_atom_Å": 0.16, "wavenumbers_cm-1": "41i 29 38 50 61 73 78 103 112 128 138 184 204 224 251 260 295 313 324 366 417 488 516 610 631 683 794 878 934 966 1006 1019 1025 1070 1143 1162 1309 1355 1361 1413 1423 1426 1431 1606 2919 2928 2979 3001 3010 3041 3067", "structure_Å": "C1 0.00 0.00 2.91; H2 0.32 0.83 3.55; H3 -0.02 -0.93 3.49; H4 0.76 -0.09 2.11; C5 -1.33 0.30 2.29; O6 -1.33 1.50 1.61; C7 -2.41 -0.51 2.42; H8 -2.22 -1.42 2.99; C9 -3.81 -0.41 1.88; C10 -4.73 -1.39 2.59; H11 -5.75 -1.33 2.18; H12 -4.76 -1.15 3.67; H13 -4.37 -2.42 2.46; O14 -4.34 0.94 2.12; Si15 -5.34 1.95 1.34; I16 -4.81 4.22 2.51; I17 -8.09 1.78 2.54; Si(s) -1.24 1.67 -0.05; Si(s) -3.65 -0.84 -0.05; Pt(s) -6.13 2.37 -0.84; Si(s) -5.93 4.75 -0.11; Si(s) -8.47 2.07 -0.07"}}, "run_times": ["a search for a fragment's poses with the learned potential PET-MAD (113 atoms): 893 s on 16 vCPUs (AMD EPYC).", "a search for a step's saddles with the learned potential PET-MAD (113 atoms): 1,012 s on 16 vCPUs (AMD EPYC).", "rev-vdW-DF2 search for a saddle and its ends in our DFT code, with the learned potential PET-MAD choosing the steps (113 atoms): 2,410 s on 16 vCPUs (AMD EPYC).", "rev-vdW-DF2 relaxation of a slab in our DFT code (96 atoms): 43 s on 16 vCPUs (AMD EPYC).", "rev-vdW-DF2 single point on a slab in our DFT code, with a search for lower electronic states, 3 runs (96 to 113 atoms): 25 to 367 s each on 16 vCPUs (AMD EPYC).", "r²SCAN+rVV10 single point on a slab in our DFT code, with a search for lower electronic states, 2 runs (96 to 113 atoms): 137 to 694 s each on 16 vCPUs (AMD EPYC, Intel Xeon).", "optB88-vdW single point on a slab in our DFT code, with a search for lower electronic states, 2 runs (96 to 113 atoms): 42 to 57 s each on 16 vCPUs (AMD EPYC).", "RPBE single point on a slab in our DFT code, with a search for lower electronic states, 2 runs (96 to 113 atoms): 25 to 42 s each on 16 vCPUs (AMD EPYC).", "searches for saddles and their ends with a learned potential, and not DFT (113 atoms): 31 s on one shared H100.", "rev-vdW-DF2 force constants of an adsorbate by finite differences in our DFT code, 3 runs (113 atoms): 974 to 2,803 s each on 16 vCPUs (AMD EPYC, Intel Xeon)."]}